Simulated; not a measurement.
{"formula": "Fe3Co", "space_group": "Cmme", "property": "plasma frequency and Fermi velocity", "method": {"name": "r²SCAN", "program": "The DFT code and BoltzTraP2 26.3.1", "known_error": "In our tests on 28 metals, its plasma frequencies missed the measured ones by 13% in the median and were mostly too high, most of all in the magnets Fe and FeSn, at 1.7 and 2.6 times the measured."}, "notes": ["BoltzTraP2 interpolated the bands from 432 irreducible k-points. The sums over the Fermi surface are at 300 K, without spin–orbit coupling. The plasma frequency is Drude's, unscreened. All electrons are taken to have one mean free path λ, which isn't calculated. Correlations that make electrons heavier are left out.", "These are the figures of the magnetic order that is given, and can change much with that order.", "The remaining notes are on the crystal's structure and ground state.", "r²SCAN puts the magnetic metals Cr, Fe and Co too low in energy beside many of their compounds, so one that has been made can seem unstable, most of all where that element is among its competing phases.", "r²SCAN can give a metal moments that are too large, or that the real one lacks, and can choose the wrong order."], "caution": "The crystal's structure or ground state is in some doubt; see the notes after the results.", "values": {"plasma_frequency_eV": 6.42, "rms_fermi_velocity_1e5_m_per_s": 5.51, "resistivity_times_mean_free_path_1e-16_ohm_m2": 9.44, "lowest_plasma_frequency_eV": 6.32, "highest_plasma_frequency_eV": 6.52, "resistivity_times_mean_free_path_along_best_axis_1e-16_ohm_m2": 8.02, "resistivity_times_mean_free_path_along_worst_axis_1e-16_ohm_m2": 12.1, "spin_polarisation_of_current_percent": 74}, "structure": {"cell": {"a": 2.847, "b": 4.037, "c": 16.075}, "sites": [["Fe", "4g", 0, 0.25, 0.0633], ["Fe", "4g", 0, 0.25, 0.3161], ["Fe", "4g", 0, 0.25, 0.8107], ["Co", "4g", 0, 0.25, 0.5615]], "relaxed_in": "r²SCAN", "starting_structure": "a calculated one from the Alexandria database"}, "ground_state": {"method": "r²SCAN", "program": "dft", "energy_above_hull_meV_per_atom": 88, "magnetic_order": "ferromagnetic"}, "notes_on_the_results": {"notes": ["The plasma frequency is 6.52 eV along a, 6.41 along c and 6.32 along b, with a root mean square of 6.42.", "The resistivity times λ is 8.02 × 10⁻¹⁶ Ω m² along a, 9.07 along b and 12.1 along c, with a harmonic mean of 9.44.", "The mean plasma frequency is 5.99 eV for the majority spin and 2.30 eV for the minority spin, which add in squares. In these sums the two spins have 0.13 and 0.47 states per eV and atom, with root-mean-square velocities of 11.1 and 2.23 × 10⁵ m/s. With one relaxation time, the current's spin polarisation is 74%, in favour of the majority spin.", "The remaining notes are on the crystal's structure and ground state.", "Another structure of this formula, one from the Materials Project in space group P4/mmm, lies 83 meV per atom below the crystal."]}, "run_times": {"this_property": ["r²SCAN single point with band energies, 3 runs (8 atoms, 1,200 k-points, spin-polarised): from 20 s (bands at 166 k-points) to 33 s (bands at 432 k-points) on 16 vCPUs (AMD EPYC), summing to 82 s.", "BoltzTraP2, band interpolation and Boltzmann transport, 2 runs (8 atoms, 21 bands): 37 s (432 irreducible k-points) and 38 s (166 irreducible k-points) on 4 vCPUs (AMD EPYC).", "Together these used 27 vCPU-minutes."]}}